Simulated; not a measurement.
{"formula": "Sr8AgIn2", "space_group": "C2/m", "property": "Bader charges", "method": {"name": "r²SCAN, with Bader's analysis of the density", "program": "our DFT code", "known_error": "In our tests on over 100 crystals, our DFT code's and VASP's mean charges of an element differed by 0.01 e in the median, and by about 0.3 e at most, in perchlorates, where our DFT code's match a calculation with all the electrons."}, "notes": ["Sites are numbered by element in the order of the structure's list, and are given only where an element's atoms differ by 0.05 e or more.", "A Bader charge is not an oxidation state: in a salt it's usually smaller, and in an alloy it also counts how the atoms share the space.", "Our own script averages the atoms' charges, and gives any maximum of the density on a bond between two like atoms of a non-metal or metalloid to those atoms.", "Electrons between the atoms, as in an electride, count as an atom's unless the density has a maximum there."], "values": {"mean_charges_e": {"Sr": 1.07, "Ag": -2.79, "In": -2.88}, "charges_of_unlike_sites_e": {"Sr1": 0.96, "Sr2": 1.16, "Sr3": 1.09, "Sr4": 1.06}, "mean_basin_volumes_Å3": {"Sr": 28.8, "Ag": 72.0, "In": 72.9}}, "structure": {"cell": {"a": 20.554, "b": 5.747, "c": 7.974, "beta": 107.82}, "sites": [["Sr", "4i", 0.0971, 0, 0.4406], ["Sr", "4i", 0.1625, 0, 0.9589], ["Sr", "4i", 0.2931, 0, 0.6941], ["Sr", "4i", 0.4707, 0, 0.209], ["Ag", "2a", 0, 0, 0], ["In", "4i", 0.3167, 0, 0.2921]], "relaxed_in": "r²SCAN", "starting_structure": "a calculated one from the Alexandria database"}, "ground_state": {"method": "r²SCAN", "program": "our DFT code", "energy_above_hull_meV_per_atom": 34, "magnetic_order": "none"}, "run_times": {"this_property": ["Our DFT code, r²SCAN single point with Bader charges (11 atoms, 200 k-points): 20 s on 16 vCPUs (AMD EPYC)."]}}